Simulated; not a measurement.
{"material": "TiCo₃ on SiGe(110)", "family": "metallic compounds on silicon and germanium", "design": {"semiconductor": "SiGe", "face": "(110)", "contact": "TiCo3"}, "name": "TiCo₃ on SiGe(110)", "semiconductor": "SiGe", "semiconductor_face": "(110)", "contact": "TiCo3", "contact_structure": "relaxed from COD 1523987", "contact_space_group": "Pm-3m", "spin": "collinear, started from parallel moments", "terminating_element": null, "segregated_element": null, "method": "Periodic cells of alternating semiconductor and contact, each with two interfaces and its own orientation of the contact, which takes the strain. The learned potential PET-MAD chose each cell's endings and arrangement. Our DFT code then relaxed all but the semiconductor's middle in r²SCAN (PAW, 480 eV). A barrier joins r²SCAN's Fermi level to the bulk's HSE06 band edges through the electrostatic potential in that middle, with spin–orbit coupling in the valence edge. It and the interface energy are means of the cell's two interfaces. The interface energy is against the bulk semiconductor and the strained contact, whose strain energy is r²SCAN's, at the chemical potentials given, which are in the middle of any range that is left free, and against the pure element for any added atoms. What any stress in that crystal adds to their difference is taken out. The comparison with measurements doesn't test that strain energy. The interface energy with no reservoir has each cell at the potentials that favour it least, of those that the two crystals allow. A relaxation has settled once its forces are under 0.12 eV/Å and the next step promises under 0.03 eV, or once they are under 0.35 eV/Å and two steps have gained under 0.03 eV.", "check_against_measurements": {"summary": "This method failed its comparison with measurements on such contacts. Against published barriers of 12 compound contacts on Si and Ge, half of them sputtered nitrides and most with one reading, it was 0.30 eV off (root mean square). The difference between two contacts was 0.36 eV off, which is worse than the 0.26 eV of predicting none, and had the right sign in only 7 of 18 pairs that differ by 0.2 eV or more. Three of the nitrides, including the worst miss, had an amorphous layer at the interface, which the calculation lacks, but it fails without them too. SiGe and interface energies are unchecked. So these values are this method's, and aren't known to be a real contact's.", "properties": {}}, "notes": ["every interface is clean and at 0 K; the search lets the outer 3 to 4 Å of each crystal mix, which for a reactive metal can take up most or all of the contact, as that may be only 11 Å thick", "the search is short and can miss the lowest arrangement, and the barriers have no image lowering or band bending", "the k-mesh is shifted to leave out the zone's centre, so states at a band's very edge aren't sampled; a negative barrier means that the Fermi level lies in the band, and its size is rough", "VASP supplied the band edges' small steps from the k-mesh to the true extrema, and the spin–orbit shift", "SiGe is an ordered crystal, which stands for the alloy with equal parts"], "caution": "Some of these results are doubtful; see the notes after them.", "electron_barrier_eV": 0.63, "hole_barrier_eV": 0.4, "hse06_band_gap_eV": 1.03, "interface_energy_J_per_m2": 0.56, "interface_energy_with_no_reservoir_J_per_m2": 0.62, "values_are": "means over the cells", "cells_without_a_result": 0, "barrier_standard_error_eV": 0.14, "barrier_standard_error_is": "from the 0.14 eV by which such a contact's cells usually scatter", "chemical_potentials_against_the_elements_eV": {"Si": 0.01, "Ge": 0.01, "Ti": -0.39, "Co": -0.12}, "cells": [{"contact_face": "(210)", "contact_strains_percent": [3.1, -2.2], "area_angstrom2": 87.0, "formula": "Co76Ge48Si52Ti27", "electron_barrier_eV": 0.63, "hole_barrier_eV": 0.4, "interface_energy_J_per_m2": 0.56, "rough_electron_barriers_at_the_semiconductors_upper_and_lower_faces_from_the_field_in_its_middle_eV": [0.5, 0.77], "depth_of_the_deepest_atom_whose_bonding_differs_from_the_bulks_angstrom": 5.7, "k_mesh": [4, 2, 1], "largest_force_eV_per_angstrom": 0.115, "relaxation_settled": true, "thickest_mixed_layer_angstrom": 3.5, "contact_atoms": 103, "contact_atoms_over_3.6_angstrom_from_the_semiconductors": 50, "structure_from_the_learned_potential": {"lattice_angstrom": [[7.841, 0.0, 0.0], [0.0, 11.089, 0.0], [-3.137, 4.154, 36.11]], "species": ["Co", "Co", "Co", "Co", "Co", "Co", "Ti", "Ti", "Co", "Co", "Co", "Ti", "Co", "Co", "Co", "Co", "Co", "Co", "Si", "Ti", "Ti", "Co", "Ti", "Co", "Si", "Co", "Si", "Co", "Co", "Si", "Si", "Co", "Si", "Ge", "Si", "Co", "Co", "Ge", "Co", "Ge", "Si", "Ti", "Ge", "Ge", "Si", "Si", "Si", "Si", "Ge", "Ge", "Ge", "Si", "Si", "Si", "Si", "Ge", "Ge", "Ge", "Ge", "Si", "Si", "Si", "Si", "Ge", "Ge", "Ge", "Ge", "Si", "Si", "Si", "Si", "Ge", "Ge", "Ge", "Ge", "Si", "Si", "Si", "Si", "Ge", "Ge", "Ge", "Ge", "Si", "Si", "Si", "Si", "Ge", "Ge", "Ge", "Ge", "Si", "Si", "Si", "Si", "Ge", "Ge", "Ge", "Ge", "Si", "Si", "Si", "Si", "Ge", "Ge", "Ge", "Ge", "Ge", "Ge", "Ge", "Ge", "Si", "Si", "Si", "Si", "Si", "Ge", "Ge", "Si", "Ge", "Si", "Ti", "Ti", "Ge", "Ge", "Si", "Ge", "Ge", "Si", "Si", "Co", "Co", "Si", "Co", "Co", "Co", "Si", "Co", "Co", "Ti", "Ti", "Ge", "Ti", "Co", "Co", "Co", "Co", "Co", "Co", "Co", "Co", "Ti", "Co", "Ti", "Ti", "Co", "Co", "Co", "Co", "Co", "Co", "Ti", "Ti", "Ti", "Co", "Co", "Co", "Co", "Co", "Co", "Co", "Co", "Co", "Ti", "Ti", "Ti", "Co", "Co", "Co", "Co", "Co", "Co", "Co", "Co", "Co", "Ti", "Ti", "Ti", "Co", "Co", "Co", "Co", "Co", "Co", "Co", "Co", "Co", "Ti", "Ti", "Ti", "Co", "Co", "Co"], "cartesian_positions_angstrom": [[0.964, 9.822, -14.553], [1.026, 2.477, -14.471], [0.994, 6.116, -14.451], [4.926, 0.591, -14.424], [4.926, 4.296, -14.393], [4.954, 7.99, -14.364], [7.32, 4.266, -13.86], [7.323, 0.665, -13.834], [3.4, 2.478, -13.696], [3.33, 9.839, -13.64], [3.381, 6.125, -13.63], [7.206, 7.898, -13.578], [1.818, 0.766, -12.929], [1.804, 4.323, -12.929], [1.756, 7.846, -12.957], [5.706, 2.445, -12.875], [5.813, 9.953, -12.716], [5.647, 6.031, -12.707], [1.091, 9.861, -12.384], [4.083, 8.068, -12.206], [4.099, 0.601, -12.157], [0.253, 2.48, -11.975], [3.996, 4.186, -12.034], [0.155, 5.967, -11.937], [6.523, 4.126, -11.468], [2.547, 2.459, -11.336], [6.568, 0.808, -11.382], [2.479, 6.281, -11.225], [7.636, 10.041, -10.44], [0.803, 7.939, -10.944], [1.36, 4.252, -10.754], [6.382, 7.675, -10.5], [4.709, 6.19, -10.537], [1.807, 0.328, -10.577], [5.31, 9.691, -10.527], [5.085, 2.295, -10.37], [7.337, 3.424, -9.472], [4.064, 0.448, -9.359], [3.945, 8.047, -9.46], [7.475, 5.902, -9.459], [5.105, 4.22, -9.295], [2.158, 2.371, -8.884], [2.398, 6.243, -8.942], [7.822, 9.634, -8.005], [5.923, 8.096, -8.163], [2.08, 8.395, -7.846], [5.926, 2.116, -8.199], [-0.122, 0.989, -9.221], [4.109, 9.724, -7.679], [0.628, 4.171, -7.624], [3.372, 4.325, -7.635], [0.017, -0.043, -5.954], [0.071, 5.606, -5.815], [3.846, 0.068, -5.794], [3.912, 5.621, -5.773], [5.911, 6.93, -5.989], [5.873, 1.343, -5.89], [1.999, 7.04, -5.834], [1.902, 1.497, -6.106], [1.96, 2.772, -3.921], [1.96, 8.317, -3.921], [5.881, 2.772, -3.921], [5.881, 8.317, -3.921], [0.0, 9.703, -3.921], [0.0, 4.158, -3.921], [3.921, 9.703, -3.921], [3.921, 4.158, -3.921], [3.921, 5.545, -1.96], [3.921, 0.0, -1.96], [0.0, 5.545, -1.96], [0.0, 0.0, -1.96], [1.96, 1.386, -1.96], [1.96, 6.931, -1.96], [5.881, 1.386, -1.96], [5.881, 6.931, -1.96], [5.881, 8.317, 0.0], [5.881, 2.772, 0.0], [1.96, 8.317, 0.0], [1.96, 2.772, 0.0], [3.921, 4.158, 0.0], [3.921, 9.703, 0.0], [0.0, 4.158, 0.0], [0.0, 9.703, 0.0], [0.0, 0.0, 1.96], [0.0, 5.545, 1.96], [3.921, 0.0, 1.96], [3.921, 5.545, 1.96], [5.881, 6.931, 1.96], [5.881, 1.386, 1.96], [1.96, 6.931, 1.96], [1.96, 1.386, 1.96], [1.96, 2.772, 3.921], [1.96, 8.317, 3.921], [5.881, 2.772, 3.921], [5.881, 8.317, 3.921], [0.0, 9.703, 3.921], [0.0, 4.158, 3.921], [3.921, 9.703, 3.921], [3.921, 4.158, 3.921], [3.918, 5.591, 5.88], [3.898, -0.049, 5.899], [-0.02, 5.632, 5.788], [0.029, 0.021, 5.858], [2.0, 1.396, 5.921], [1.954, 6.987, 5.932], [5.868, 1.294, 5.83], [5.863, 7.009, 5.968], [0.053, 4.084, 7.526], [3.973, 4.023, 7.677], [0.017, 9.775, 7.828], [3.914, 9.821, 7.974], [5.845, 8.325, 8.054], [5.958, 2.666, 7.756], [1.941, 2.67, 7.979], [1.926, 8.359, 7.965], [7.502, 5.449, 9.44], [5.094, 5.038, 9.628], [1.853, 6.672, 9.755], [4.063, 0.549, 9.597], [4.434, 7.397, 10.011], [6.334, 1.672, 9.904], [7.581, 8.34, 10.145], [3.312, 2.907, 10.155], [8.026, 11.036, 9.972], [0.374, 3.377, 10.589], [6.08, 10.123, 11.473], [6.527, 6.589, 11.657], [2.495, 0.866, 11.569], [2.354, 8.604, 11.63], [2.428, 4.805, 11.659], [4.692, 5.108, 11.91], [4.935, 0.961, 11.676], [5.556, 3.102, 11.782], [4.869, 8.318, 12.079], [1.128, 6.696, 12.131], [0.879, 10.272, 12.069], [1.304, 2.897, 12.839], [3.476, 2.913, 12.847], [3.345, 10.232, 12.92], [7.206, 1.035, 13.079], [7.263, 4.669, 13.18], [3.299, 6.677, 13.164], [7.324, 8.492, 13.222], [5.687, 10.311, 13.759], [1.772, 0.948, 13.782], [1.815, 4.828, 13.853], [1.804, 8.51, 13.838], [5.673, 6.589, 13.904], [5.758, 2.857, 13.954], [0.235, 6.598, 14.59], [0.213, 10.33, 14.582], [4.138, 1.029, 14.582], [0.176, 2.872, 14.716], [4.186, 4.647, 14.714], [4.194, 8.574, 14.743], [2.593, 2.871, 15.343], [2.596, 10.304, 15.377], [6.506, 4.739, 15.414], [6.498, 8.464, 15.416], [6.492, 1.025, 15.377], [2.616, 6.629, 15.457], [1.033, 1.029, 16.218], [1.033, 4.759, 16.225], [1.022, 8.46, 16.2], [4.937, 10.327, 16.206], [4.908, 2.87, 16.226], [4.941, 6.602, 16.217], [7.299, 10.309, 16.96], [7.281, 2.882, 17.003], [7.302, 6.601, 16.956], [3.373, 1.054, 16.956], [3.367, 4.733, 16.973], [3.367, 8.465, 17.004], [5.713, 1.046, 17.794], [5.717, 4.742, 17.755], [5.731, 8.465, 17.743], [1.803, 10.303, 17.752], [1.799, 2.89, 17.739], [1.804, 6.604, 17.765], [4.138, 10.313, 18.552], [4.144, 2.884, 18.566], [4.144, 6.602, 18.523], [0.238, 1.048, 18.538], [0.229, 4.742, 18.523], [0.233, 8.456, 18.519], [2.579, 1.058, 19.316], [2.564, 4.721, 19.315], [2.552, 8.47, 19.336], [6.497, 10.304, 19.314], [6.516, 2.891, 19.303], [6.499, 6.604, 19.29], [1.019, 10.306, 20.125], [1.017, 2.889, 20.124], [1.011, 6.599, 20.09], [4.914, 1.039, 20.161], [4.933, 4.758, 20.061], [4.927, 8.449, 20.042], [7.31, 1.026, 20.837], [7.293, 4.764, 20.826], [7.301, 8.467, 20.824], [3.348, 10.317, 20.931], [3.354, 2.883, 20.931], [3.348, 6.596, 20.847]]}, "structure_relaxed_in_r2scan": {"lattice_angstrom": [[7.841, 0.0, 0.0], [0.0, 11.089, 0.0], [-3.026, 4.179, 36.379]], "species": ["Co", "Co", "Co", "Co", "Co", "Co", "Ti", "Ti", "Co", "Co", "Co", "Ti", "Co", "Co", "Co", "Co", "Co", "Co", "Si", "Ti", "Ti", "Co", "Ti", "Co", "Si", "Co", "Si", "Co", "Co", "Si", "Si", "Co", "Si", "Ge", "Si", "Co", "Co", "Ge", "Co", "Ge", "Si", "Ti", "Ge", "Ge", "Si", "Si", "Si", "Si", "Ge", "Ge", "Ge", "Si", "Si", "Si", "Si", "Ge", "Ge", "Ge", "Ge", "Si", "Si", "Si", "Si", "Ge", "Ge", "Ge", "Ge", "Si", "Si", "Si", "Si", "Ge", "Ge", "Ge", "Ge", "Si", "Si", "Si", "Si", "Ge", "Ge", "Ge", "Ge", "Si", "Si", "Si", "Si", "Ge", "Ge", "Ge", "Ge", "Si", "Si", "Si", "Si", "Ge", "Ge", "Ge", "Ge", "Si", "Si", "Si", "Si", "Ge", "Ge", "Ge", "Ge", "Ge", "Ge", "Ge", "Ge", "Si", "Si", "Si", "Si", "Si", "Ge", "Ge", "Si", "Ge", "Si", "Ti", "Ti", "Ge", "Ge", "Si", "Ge", "Ge", "Si", "Si", "Co", "Co", "Si", "Co", "Co", "Co", "Si", "Co", "Co", "Ti", "Ti", "Ge", "Ti", "Co", "Co", "Co", "Co", "Co", "Co", "Co", "Co", "Ti", "Co", "Ti", "Ti", "Co", "Co", "Co", "Co", "Co", "Co", "Ti", "Ti", "Ti", "Co", "Co", "Co", "Co", "Co", "Co", "Co", "Co", "Co", "Ti", "Ti", "Ti", "Co", "Co", "Co", "Co", "Co", "Co", "Co", "Co", "Co", "Ti", "Ti", "Ti", "Co", "Co", "Co", "Co", "Co", "Co", "Co", "Co", "Co", "Ti", "Ti", "Ti", "Co", "Co", "Co"], "cartesian_positions_angstrom": [[0.932, 9.819, -14.681], [1.036, 2.472, -14.617], [0.943, 6.153, -14.584], [4.874, 0.582, -14.505], [4.842, 4.268, -14.458], [4.909, 8.021, -14.424], [7.282, 4.211, -13.896], [7.32, 0.708, -13.877], [3.394, 2.452, -13.795], [3.334, 9.821, -13.754], [3.387, 6.137, -13.72], [7.167, 7.882, -13.536], [1.839, 0.707, -13.037], [1.836, 4.378, -13.045], [1.762, 7.875, -13.038], [5.678, 2.419, -12.915], [5.886, 9.934, -12.753], [5.622, 6.04, -12.726], [0.92, 9.878, -12.458], [4.086, 8.102, -12.171], [4.121, 0.521, -12.121], [0.318, 2.489, -12.121], [4.002, 4.205, -11.96], [0.142, 5.946, -12.088], [6.526, 4.024, -11.494], [2.631, 2.4, -11.461], [6.602, 0.878, -11.4], [2.479, 6.312, -11.29], [7.624, 10.062, -10.435], [0.78, 7.949, -11.009], [1.389, 4.211, -10.819], [6.393, 7.665, -10.501], [4.693, 6.202, -10.502], [1.81, 0.294, -10.652], [5.36, 9.704, -10.54], [5.051, 2.267, -10.374], [7.357, 3.478, -9.48], [4.018, 0.383, -9.367], [3.981, 8.069, -9.454], [7.566, 5.894, -9.456], [5.102, 4.192, -9.296], [2.19, 2.395, -8.97], [2.269, 6.384, -8.998], [7.8, 9.625, -7.998], [5.947, 8.08, -8.161], [2.069, 8.452, -7.761], [5.945, 2.075, -8.244], [-0.088, 0.985, -9.217], [4.124, 9.712, -7.631], [0.643, 3.85, -7.485], [3.274, 4.486, -7.742], [0.014, -0.046, -5.954], [0.077, 5.541, -5.859], [3.88, 0.086, -5.782], [3.904, 5.604, -5.783], [5.912, 6.895, -6.004], [5.893, 1.378, -5.91], [1.991, 7.011, -5.821], [1.893, 1.491, -6.108], [1.96, 2.772, -3.921], [1.96, 8.317, -3.921], [5.881, 2.772, -3.921], [5.881, 8.317, -3.921], [0.0, 9.703, -3.921], [0.0, 4.158, -3.921], [3.921, 9.703, -3.921], [3.921, 4.158, -3.921], [3.921, 5.545, -1.96], [3.921, 0.0, -1.96], [0.0, 5.545, -1.96], [0.0, 0.0, -1.96], [1.96, 1.386, -1.96], [1.96, 6.931, -1.96], [5.881, 1.386, -1.96], [5.881, 6.931, -1.96], [5.881, 8.317, 0.0], [5.881, 2.772, 0.0], [1.96, 8.317, 0.0], [1.96, 2.772, 0.0], [3.921, 4.158, 0.0], [3.921, 9.703, 0.0], [0.0, 4.158, 0.0], [0.0, 9.703, 0.0], [0.0, 0.0, 1.96], [0.0, 5.545, 1.96], [3.921, 0.0, 1.96], [3.921, 5.545, 1.96], [5.881, 6.931, 1.96], [5.881, 1.386, 1.96], [1.96, 6.931, 1.96], [1.96, 1.386, 1.96], [1.96, 2.772, 3.921], [1.96, 8.317, 3.921], [5.881, 2.772, 3.921], [5.881, 8.317, 3.921], [0.0, 9.703, 3.921], [0.0, 4.158, 3.921], [3.921, 9.703, 3.921], [3.921, 4.158, 3.921], [3.914, 5.592, 5.882], [3.89, -0.038, 5.87], [-0.021, 5.615, 5.794], [0.023, 0.011, 5.852], [1.995, 1.398, 5.914], [1.946, 6.984, 5.934], [5.867, 1.298, 5.833], [5.856, 7.006, 5.966], [0.085, 4.064, 7.536], [3.992, 4.038, 7.687], [-0.037, 9.759, 7.84], [3.839, 9.838, 7.947], [5.784, 8.372, 8.022], [5.97, 2.674, 7.748], [2.017, 2.664, 7.961], [1.885, 8.336, 7.967], [7.47, 5.363, 9.476], [5.059, 5.04, 9.735], [1.818, 6.659, 9.756], [3.974, 0.558, 9.576], [4.562, 7.435, 10.024], [6.322, 1.679, 9.911], [7.593, 8.333, 10.198], [3.309, 2.929, 10.192], [8.094, 11.084, 9.933], [0.527, 3.351, 10.571], [6.196, 10.168, 11.503], [6.479, 6.596, 11.704], [2.445, 0.893, 11.551], [2.209, 8.6, 11.58], [2.448, 4.801, 11.694], [4.732, 5.021, 12.084], [4.904, 0.907, 11.622], [5.557, 3.024, 11.788], [4.86, 8.418, 12.128], [1.124, 6.651, 12.2], [0.798, 10.288, 12.071], [1.314, 2.902, 12.894], [3.494, 2.896, 12.926], [3.336, 10.205, 12.925], [7.18, 1.106, 13.104], [7.279, 4.68, 13.193], [3.308, 6.717, 13.16], [7.311, 8.49, 13.231], [5.713, 10.334, 13.792], [1.782, 0.933, 13.786], [1.841, 4.839, 13.896], [1.823, 8.559, 13.844], [5.668, 6.633, 13.991], [5.697, 2.92, 14.021], [0.255, 6.613, 14.629], [0.219, 10.353, 14.618], [4.143, 0.989, 14.554], [0.18, 2.901, 14.786], [4.187, 4.721, 14.77], [4.217, 8.607, 14.791], [2.626, 2.871, 15.357], [2.605, 10.334, 15.472], [6.531, 4.757, 15.508], [6.536, 8.511, 15.49], [6.49, 1.06, 15.451], [2.668, 6.66, 15.517], [1.053, 1.036, 16.193], [1.083, 4.775, 16.224], [1.072, 8.511, 16.192], [4.97, 10.379, 16.28], [4.909, 2.858, 16.334], [4.985, 6.635, 16.327], [7.345, 10.34, 17.05], [7.324, 2.895, 17.075], [7.338, 6.64, 17.025], [3.4, 1.048, 17.061], [3.398, 4.748, 17.103], [3.393, 8.529, 17.129], [5.764, 1.049, 17.903], [5.745, 4.749, 17.858], [5.758, 8.538, 17.828], [1.837, 10.328, 17.865], [1.863, 2.893, 17.815], [1.842, 6.644, 17.84], [4.18, 10.343, 18.712], [4.183, 2.883, 18.725], [4.167, 6.647, 18.645], [0.297, 1.064, 18.612], [0.284, 4.765, 18.604], [0.288, 8.496, 18.601], [2.607, 1.054, 19.509], [2.614, 4.758, 19.47], [2.608, 8.515, 19.527], [6.568, 10.345, 19.432], [6.561, 2.907, 19.412], [6.546, 6.63, 19.382], [1.065, 10.334, 20.261], [1.082, 2.921, 20.215], [1.041, 6.621, 20.194], [4.959, 1.043, 20.331], [4.967, 4.785, 20.192], [4.989, 8.493, 20.196], [7.396, 1.096, 20.984], [7.331, 4.733, 20.979], [7.352, 8.505, 20.952], [3.366, 10.337, 21.175], [3.395, 2.898, 21.121], [3.385, 6.623, 21.027]]}}], "notes_on_the_results": {"notes": ["in its cell the two crystals have mixed, so the interface isn't abrupt: the barrier there is that of the mixed layer found, and not of the contact's own crystal and face, and the interface energy includes the heat of that reaction, as far as this thin cell and short search let it go", "the search could add or remove atoms at the chemical potentials given, as if from a reservoir, and the interface energy includes what that gained; had the two crystals been their only source, with pure elements left over, the same cells would give 0.62 J/m², or less if those elements reacted in turn", "the learned potential has no spin; in r²SCAN the moments were started parallel, and some may have turned over; no other start was tried, though another order may lie lower, and the real crystal may be antiferromagnetic or nonmagnetic"]}, "run_times": ["structure search with the learned potential PET-MAD, 3 runs (169 to 203 atoms): 1,067 to 1,329 s each on 16 vCPUs (AMD EPYC).", "r²SCAN relaxation in our DFT code (203 atoms): 5,086 s on 60 vCPUs (AMD EPYC).", "r²SCAN single point in our DFT code (203 atoms): 1,758 s on 60 vCPUs (AMD EPYC).", "r²SCAN relaxation of the bulk contact, strained and unstrained, in our DFT code (4 atoms): 97 s on 4 vCPUs (AMD EPYC)."]}